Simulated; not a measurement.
{"formula": "BaLaTi2O6", "space_group": "P4/mmm", "property": "Bader charges", "method": {"name": "r²SCAN+U (U = 1.4 eV on Ti), with Bader's analysis of the density", "program": "our DFT code", "known_error": "In our tests on over 100 crystals, our DFT code's and VASP's mean charges of an element differed by 0.01 e in the median, and by about 0.3 e at most, in perchlorates, where our DFT code's match a calculation with all the electrons."}, "notes": ["A Bader charge is not an oxidation state: in a salt it's usually smaller, and in an alloy it also counts how the atoms share the space.", "Our own script averages the atoms' charges, and gives any maximum of the density on a bond between two like atoms of a non-metal or metalloid to those atoms.", "Electrons between the atoms, as in an electride, count as an atom's unless the density has a maximum there.", "The remaining notes are on the crystal's structure and ground state.", "r²SCAN+U can choose the wrong magnetic order, or give one to a crystal that really has none.", "A U can give moments to a compound with one d electron that really has none, as it does the metal SrVO₃, and VO₂, whose ions really pair."], "caution": "The crystal's structure or ground state is in some doubt; see the notes after the results.", "structure": {"cell": {"a": 3.979, "c": 7.919}, "sites": [["Ba", "1a", 0, 0, 0], ["La", "1b", 0, 0, 0.5], ["Ti", "2h", 0.5, 0.5, 0.2529], ["O", "1c", 0.5, 0.5, 0], ["O", "1d", 0.5, 0.5, 0.5], ["O", "4i", 0, 0.5, 0.2676]], "relaxed_in": "r²SCAN+U (U = 1.4 eV on Ti)", "starting_structure": "a calculated one, made by putting other elements into a structure from the Materials Project or the Crystallography Open Database and relaxing it with the learned potential PET-OMat"}, "values": {"mean_charges_e": {"Ba": 1.56, "La": 2.16, "Ti": 2.22, "O": -1.36}, "mean_basin_volumes_Å3": {"Ba": 20.8, "La": 17.7, "Ti": 7.0, "O": 12.1}}, "ground_state": {"method": "r²SCAN+U", "program": "our DFT code", "energy_above_hull_meV_per_atom": 3, "magnetic_order": "ferromagnetic"}, "notes_on_the_results": {"notes": ["The remaining notes are on the crystal's structure and ground state.", "The Ti ions lie on a symmetry axis and, by a rough count from the net moment, may have their d level partly filled, and no run started from a Jahn–Teller distortion that alternates from ion to ion. So r²SCAN+U could have missed a gap that needs such a distortion, or an order of the orbitals or charges.", "The crystal comes out as a metal with its U, which suits insulators: a U favours moments, and an order of charges or orbitals that would open a gap can be missed."]}, "run_times": {"this_property": ["Our DFT code, r²SCAN+U single point with Bader charges (10 atoms, 784 k-points, spin-polarised): 23 s on 16 vCPUs (AMD EPYC)."]}}